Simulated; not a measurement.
{"formula": "Ba4AuSe3", "space_group": "Pm-3m", "property": "Bader charges", "method": {"name": "r²SCAN+rVV10, with Bader's analysis of the density", "program": "our DFT code", "known_error": "In our tests on over 100 crystals, our DFT code's and VASP's mean charges of an element differed by 0.01 e in the median, and by about 0.3 e at most, in perchlorates, where our DFT code's match a calculation with all the electrons."}, "notes": ["Sites are numbered by element in the order of the structure's list, and are given only where an element's atoms differ by 0.05 e or more.", "A Bader charge is not an oxidation state: in a salt it's usually smaller, and in an alloy it also counts how the atoms share the space.", "Our own script averages the atoms' charges, and gives any maximum of the density on a bond between two like atoms of a non-metal or metalloid to those atoms.", "Electrons between the atoms, as in an electride, count as an atom's unless the density has a maximum there.", "The values leave out spin–orbit coupling.", "The remaining notes are on the crystal's structure and ground state.", "r²SCAN+rVV10 can give a metal moments that are too large, or that the real one lacks, and can choose the wrong order."], "values": {"mean_charges_e": {"Ba": 1.39, "Au": -1.23, "Se": -1.44}, "charges_of_unlike_sites_e": {"Ba1": 1.44, "Ba2": 1.37}, "mean_basin_volumes_Å3": {"Ba": 28.8, "Au": 44.1, "Se": 43.4}}, "structure": {"cell": {"a": 6.616}, "sites": [["Ba", "1a", 0, 0, 0], ["Ba", "3c", 0, 0.5, 0.5], ["Au", "1b", 0.5, 0.5, 0.5], ["Se", "3d", 0.5, 0, 0]], "relaxed_in": "r²SCAN+rVV10", "starting_structure": "a calculated one from the Alexandria database"}, "ground_state": {"method": "r²SCAN+rVV10", "program": "our DFT code", "energy_above_hull_meV_per_atom": 90, "magnetic_order": "ferromagnetic", "kind_of_order_is_decided_in_this_method": false}, "run_times": {"this_property": ["Our DFT code, r²SCAN+rVV10 single point with Bader charges (8 atoms, 500 k-points, spin-polarised): 20 s on 16 vCPUs (AMD EPYC)."]}}